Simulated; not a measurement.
{"formula": "NaNiPu2S4", "space_group": "Cmcm", "property": "orbital make-up of the electronic states", "method": {"name": "r²SCAN, with Löwdin's projections of the states", "program": "our DFT code", "known_error": "In our tests on 61 crystals, our DFT code and VASP agreed within 0.05 eV on a centre and 1 point on a share nine times in ten, but another choice of orbitals often changes a share by 10 to 60% of itself, and typically moves a centre by 0.1 eV, or by 0.3 for an early metal's d and 0.7 for a metal's p."}, "notes": ["Our DFT code projects the states on free atoms' orbitals, made orthogonal by Löwdin's method, and our own script averages over energy, so counts and shares are approximate.", "A shell's centre is the mean energy of the middle 80% of its filled states, over all its element's atoms, and its marks are the means around their 10% and 90% points. Its count includes its share of the bonds, so a formally empty shell has one too.", "Energies are from the Fermi level, and states are counted down to −12 eV, or −17 for Pu 6d and S 3p. A shell may have gaps between its marks, so its centre is a mean and needn't be a level. Weight in a distant band can pull a mark far out, and the centre too.", "In reality the 5f states of Pu are much changed by spin–orbit coupling and by correlation, which are left out, so their figures are only a rough guide.", "Densities of states are of both spins, and are converged to about 5%, except beside narrow peaks and in dips. Those at the Fermi level are averaged over about 0.1 eV, so beside a steep edge they take in its tail.", "The rest of the states lies in shells that aren't named, such as most elements' outer s, or in no orbital, as between the atoms. Most metals' empty p shells aren't projected on, so their neighbours' counts and shares take in part of that weight.", "The d shell of Pu is wide enough to take in part of the neighbours' states, so its weight in the filled states and at the Fermi level can be too high.", "The remaining notes are on the crystal's structure and ground state.", "A partly filled 5f shell has several states in r²SCAN, and a calculation can end in one that is up to 0.1 eV per atom above the lowest, with another gap and another ranking of the magnetic orders. In our tests, r²SCAN's volumes for metals with moments on plutonium ran from 6% too small to 10% too large.", "The ground state's moments on plutonium are the spins alone, without the orbital moments that spin–orbit coupling brings. The real moments on plutonium, and their order, may be quite different, and in many such metals they vanish.", "DFT can miss strong correlation in the 5f bands of plutonium, so the real states at the Fermi level may be quite different.", "Without a U, r²SCAN can turn an insulating sulfide or selenide with moments into a metal, as r²SCAN did GaV₄S₈ in our tests, though most such metals had no gap in HSE06 either.", "r²SCAN can give a metal moments that are too large, or that the real one lacks, and can choose the wrong order."], "caution": "The crystal's structure or ground state is in some doubt; see the notes after the results.", "structure": {"cell": {"a": 3.943, "b": 13.377, "c": 13.558}, "sites": [["Na", "4c", 0, 0.1095, 0.25], ["Ni", "4c", 0, 0.8438, 0.25], ["Pu", "8f", 0, 0.3653, 0.0615], ["S", "4a", 0, 0, 0], ["S", "4c", 0, 0.433, 0.25], ["S", "8f", 0, 0.266, 0.6206]], "relaxed_in": "r²SCAN", "starting_structure": "a calculated one from the Alexandria database"}, "values": {"filled_shells": {"Ni 3d": {"electrons_per_atom": 8.7, "centre_eV": -1.8, "lower_mark_eV": -4.1, "upper_mark_eV": -0.5}, "Pu 6d": {"electrons_per_atom": 2.2, "centre_eV": null, "lower_mark_eV": null, "upper_mark_eV": -1.3}, "Pu 5f": {"electrons_per_atom": 5.3, "centre_eV": -0.89, "lower_mark_eV": -2.3, "upper_mark_eV": -0.3}, "S 3p": {"electrons_per_atom": 4.6, "centre_eV": -3.63, "lower_mark_eV": -5.0, "upper_mark_eV": -1.9}}, "states_at_the_fermi_level_per_eV_per_atom": 0.4, "mean_states_per_eV_per_atom_in_ranges_from_the_fermi_level": {"−1.5 to 0 eV": 1.31, "−0.3 to 0 eV": 0.82, "0 to 0.3 eV": 0.26, "0 to 1.5 eV": 0.44}, "shares_at_the_fermi_level_percent": {"Pu 5f": 43, "Ni 3d": 38, "S 3p": 9, "Pu 6d": 7, "the rest": 3}, "states_at_the_fermi_level_per_eV_per_atom_of_its_element": {"Ni 3d": 1.21, "Pu 6d": 0.11, "Pu 5f": 0.69, "S 3p": 0.071}}, "ground_state": {"method": "r²SCAN", "program": "our DFT code", "energy_above_hull_meV_per_atom": 61, "magnetic_order": "ferrimagnetic", "kind_of_order_is_decided_in_this_method": false}, "notes_on_the_results": {"notes": ["Part of Pu 6d lies far down, among the s bands, which pull its lower mark down to −13.2 eV, and can pull its centre too, which comes out at −5.14 eV, so neither is given as a value.", "Within 1.5 eV of the Fermi level the density of states, per eV and atom and averaged over about 0.1 eV, is highest (1.84) at −1.30 eV. It stays above half of that from −1.68 to −0.18 eV, which reaches beyond those 1.5 eV. Within 1.5 eV of the Fermi level it is lowest (0.15) at the upper end of that range.", "The remaining notes are on the crystal's structure and ground state.", "The magnetic order is undecided, since the lowest states are too close to rank with confidence.", "Spin–orbit coupling takes the ground state's density of states at the Fermi level from 0.40 to 0.85 per eV per atom. So large a change may come from a sharp peak, and is then unreliable."]}, "run_times": {"this_property": ["Our DFT code, r²SCAN single point with density of states (16 atoms, 243 k-points, 1,445-point k-mesh for the density of states, spin-polarised): 5.5 min on 16 vCPUs (Intel Xeon)."]}}